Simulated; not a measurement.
{"formula": "Ba3Zr2S7", "space_group": "P4_2/mnm", "property": "relaxed structure and ground state", "method": {"name": "revPBE+D3", "program": "dft", "in_general": "The crystal is relaxed with density functional theory in a plane-wave PAW code, using revPBE+D3, with spin. That is revPBE, a GGA functional, with the D3(BJ) correction for dispersion forces. DFT starts from a learned potential's guess (PET-MAD or PET-OMat) where that lies near the starting structure, and from the starting structure too where the guess goes far. A few collinear magnetic orders are tried wherever a moment survives, and the relaxation keeps the starting symmetry unless such an order lowers it. All this is at 0 K, for perfectly ordered crystals, without zero-point energy, spin–orbit coupling or a Hubbard U."}, "values": {"volume_Å3_per_atom": 26.09, "density_g_per_cm3": 4.34, "formation_energy_eV_per_atom": -1.994, "band_gap_eV": 0.84, "least_direct_gap_eV": 0.96, "magnetic_order": "none"}, "structure": {"cell": {"a": 7.06, "c": 25.124}, "sites": [["Ba", "4f", 0.2452, 0.2452, 0], ["Ba", "8j", 0.2635, 0.2635, 0.1812], ["Zr", "8j", 0.2504, 0.2504, 0.4003], ["S", "4e", 0, 0, 0.1127], ["S", "4e", 0, 0, 0.4196], ["S", "4g", 0.2038, 0.7962, 0], ["S", "8h", 0, 0.5, 0.095], ["S", "8j", 0.2136, 0.2136, 0.3014]], "relaxed_in": "revPBE+D3", "starting_structure": "a measured one from the Crystallography Open Database", "before_relaxation": {"space_group": "P4_2/mnm", "cell": {"a": 7.057, "c": 25.371}, "sites": [["Ba", "4f", 0.2462, 0.2462, 0], ["Ba", "8j", 0.2605, 0.2605, 0.1815], ["Zr", "8j", 0.2503, 0.2503, 0.4002], ["S", "4e", 0, 0, 0.1089], ["S", "4e", 0, 0, 0.4159], ["S", "4g", 0.2141, 0.7859, 0], ["S", "8h", 0, 0.5, 0.0955], ["S", "8j", 0.2218, 0.2218, 0.302]]}}, "measured": ["Measured at 153 K: a = 7.057 Å and c = 25.371 Å (Hung et al., Acta Crystallographica C, 1997; COD 2006288). The relaxed volume is 0.9% smaller. In the measured cell, the relaxed fractional coordinates put every atom within 0.11 Å of its measured place."], "notes_on_the_results": {"notes": ["Relaxed Ba₃Zr₂S₇: space group P4_2/mnm, 48 atoms in the primitive cell, 26.09 Å³ per atom, 4.34 g/cm³", "Neighbours: Ba1 has 12 S at 3.18 to 3.90 Å [distorted BaS₁₂ cuboctahedron]. Ba2 has 9 S (7 at 3.06 to 3.46 and 2 at 3.91 Å). Zr has 6 S (2 at 2.50, 2 at 2.51 and 2 at 2.55 Å) [ZrS₆ octahedron]. S1 and S3 have 2 Zr at 2.51 to 2.55 Å (159 to 165° apart) and 4 Ba (2 at 3.14 to 3.18 and 2 at 3.74 to 3.90 Å). S2 and S4 have 2 Zr at 2.50 to 2.55 Å (158 to 175° apart) and 4 Ba at 3.25 to 3.46 Å. S5 has 1 Zr at 2.51 Å and 5 Ba (1 at 3.06, 2 at 3.21 and 2 at 3.91 Å).", "Formation energy: −1.994 eV per atom, from bcc Ba (space group Im-3m), hcp Zr (space group P6_3/mmc) and orthorhombic S₈ (space group Fddd).", "Magnetism: no moments survive from a start with parallel spins.", "Band gap (revPBE+D3): 0.84 eV, indirect, from M to Γ. The least direct gap is 0.96 eV, at Γ."]}, "run_times": {"this_calculation": ["The learned potential PET-MAD, first guess at the structure, which DFT may not use (48 atoms): 22 s on 4 vCPUs (AMD EPYC).", "revPBE+D3 single point, 3 runs (48 atoms): from 20 s (32 k-points) to 28 s (64 k-points) on 16 vCPUs (Intel Xeon), summing to 73 s.", "revPBE+D3 relaxation (48 atoms, 16 k-points, 6 steps): 39 s on 16 vCPUs (Intel Xeon).", "revPBE+D3 single point with band energies, 2 runs (48 atoms, 32 k-points): 22 s (bands at 6 k-points) and 29 s (bands at 24 k-points) on 16 vCPUs (Intel Xeon).", "s-dftd3, D3 dispersion energies at several volumes (48 atoms): 1 s on 4 vCPUs (AMD EPYC).", "Together these used 45 vCPU-minutes."]}}